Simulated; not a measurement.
{"formula": "TiB", "space_group": "Pnma", "property": "surface energy and work function", "of": {"face": "(1 0 0)", "termination": "Ti, with B at 0.90 Å beneath it as cut"}, "method": {"name": "r²SCAN on a slab", "program": "dft", "known_error": "In our r²SCAN tests, work functions were 0.2 eV too low on average and up to 0.7 (37 faces of 16 crystals), and five elements' mean surface energies within 21% of measurement; compounds' are untested."}, "notes": ["The surface stress is rough: in our test on one face of a metal, it went from 0.8 to 1.9 N/m with the mesh and the thickness.", "The cut breaks 43.2 Ti–B (2.35 to 2.38 Å) and 43.2 Ti–Ti (2.88 to 3.26 Å) bonds per nm², for the two new faces together.", "The slab is bare and stoichiometric. A learned potential (PET-OMat) chose its cut and starting positions, from which r²SCAN relaxed it. A reconstruction may have been missed, and no other thickness was tried."], "structure": {"cell": {"a": 6.102, "b": 3.048, "c": 4.558}, "sites": [["Ti", "4c", 0.1776, 0.25, 0.1226], ["B", "4c", 0.03, 0.25, 0.5995]], "relaxed_in": "r²SCAN", "starting_structure": "a measured one from the Crystallography Open Database", "slab": {"atoms": 24, "thickness_A": 18.3, "surface_cell": {"a": 3.05, "b": 4.56, "gamma": 90.0}}}, "values": {"surface_energy_J_per_m2": 3.8, "work_function_eV": 2.8, "tensile_surface_stress_averaged_over_directions_N_per_m": 1.1, "outer_atoms_move_out_from_slab_middle_A": {"Ti": -0.17}}, "ground_state": {"method": "r²SCAN", "program": "dft", "energy_above_hull_meV_per_atom": 0, "magnetic_order": "none"}, "run_times": {"this_property": ["The learned potential PET-OMat, first guess at the structure, which DFT may not use (8 atoms): 10 s on 4 vCPUs (AMD EPYC).", "The learned potential PET-OMat, screening and relaxations of candidate slabs, 4 runs (at most 112 atoms): from 31 s (1 face) to 2.9 min (13 faces) on 16 vCPUs (AMD EPYC), summing to 4.8 min.", "r²SCAN relaxation in a fixed cell, 4 runs (24 atoms, cell with vacuum): from 46 s (72 k-points, 4 steps) to 2.8 min (60 k-points, 6 steps) on 16 vCPUs, summing to 5.8 min.", "r²SCAN single point, 7 runs: from 12 s (24 atoms, 162 k-points, cell with vacuum) to 50 s (24 atoms, 216 k-points, cell with vacuum) on 16 vCPUs, summing to 2.7 min.", "Together these used 3.5 vCPU-hours.", "These runs were for 4 cuts of its faces together."]}}